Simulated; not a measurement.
{"formula": "MgPd2Ga", "space_group": "Cmcm", "property": "relaxed structure and formation energy", "method": {"name": "r²SCAN", "program": "dft", "known_error": "On alloys and other crystals with few anions or none in our tests, it missed measured formation enthalpies by 0.05 eV per atom and volumes by 1.5% on average. Its competing phases and elements may have used any of our builds. Put on one zero, their energies agreed within 0.13 meV per atom in nine of ten, but about one magnetic run in fifty ended in another state."}, "notes": ["A learned potential took the relaxation's first steps, and DFT finished it. No distortion of lower symmetry was looked for, except any that an order of spins or orbitals brings, so the crystal may be unstable against one.", "The hull is built from a list of measured and predicted phases of these elements, in the same method. Most of those were relaxed by a learned potential and then loosely by DFT, which in a few left the potential's cell as it was.", "In our tests the cohesive energies of 22 transition metals missed by 0.4 eV per atom on average, and a compound carries its elements' errors in proportion.", "The states at the Fermi level are averaged over about 0.1 eV.", "The formation energy is relative to hcp Mg, fcc Pd (ferromagnetic in r²SCAN, unlike the real metal; the moments lower that metal by about 10 meV per Pd atom) and α-Ga."], "structure": {"cell": {"a": 6.185, "b": 8.798, "c": 4.399}, "sites": [["Mg", "4c", 0, 0.1252, 0.25], ["Pd", "8g", 0.2373, 0.3807, 0.25], ["Ga", "4c", 0, 0.638, 0.25]], "relaxed_in": "r²SCAN", "before_relaxation": {"source": "a calculated one from the Alexandria database", "space_group": "Cmcm", "cell": {"a": 6.085, "b": 8.992, "c": 4.497}, "sites": [["Mg", "4c", 0, 0.1279, 0.25], ["Pd", "8g", 0.2396, 0.3831, 0.25], ["Ga", "4c", 0, 0.638, 0.25]]}}, "values": {"formation_energy_eV_per_atom": -0.703, "energy_above_hull_meV_per_atom": 6, "cohesive_energy_eV_per_atom": 3.89, "band_gap_eV": 0.0, "states_at_fermi_level_per_eV_per_atom": 0.35, "unenhanced_sommerfeld_coefficient_mJ_per_K2_per_mol_of_atoms": 0.83, "density_g_per_cm3": 8.52, "volume_Å3_per_atom": 14.96, "magnetic_order": "none", "dimensions_of_bonding": 3, "is_polar": false, "nearest_neighbours_Å": {"Pd–Ga": 2.65, "Mg–Pd": 2.68}, "neighbours": {"Mg": "8 Pd (2 at 2.68, 2 at 2.70 and 4 at 2.73 Å), 4 Ga (2 at 3.03 and 2 at 3.09 Å) and 2 Mg at 3.11 Å", "Pd": "4 Ga (2 at 2.65, 1 at 2.68 and 1 at 2.70 Å), 4 Mg (1 at 2.68, 1 at 2.70 and 2 at 2.73 Å) and 3 Pd (1 at 2.94 and 2 at 3.04 Å)", "Ga": "8 Pd (4 at 2.65, 2 at 2.68 and 2 at 2.70 Å) and 4 Mg (2 at 3.03 and 2 at 3.09 Å)"}, "shortest_distances_of_other_pairs_Å": {"Ga–Ga": 3.28}, "lowest_mixture_of_other_formulas": [{"formula": "Mg2Pd3Ga", "space_group": "P-3m1", "share_of_atoms": 0.75, "formation_energy_eV_per_atom": -0.717, "structure_is_by_analogy": true}, {"formula": "PdGa", "space_group": "P2_13", "share_of_atoms": 0.25, "formation_energy_eV_per_atom": -0.656, "structure_is_from": "the Materials Project"}], "energy_above_that_mixture_meV_per_atom": -2}, "notes_on_the_results": {"notes": ["The crystal lies 6 meV per atom above another structure of this formula, one from the Materials Project in space group Fm-3m. That structure has a formation energy of −0.710 eV per atom and 14.8 Å³ per atom, and is listed with 4 atoms in its primitive cell. On its own mesh of k-points, that structure's gap is zero in r²SCAN.", "No lower state came from starting with parallel spins."]}, "run_times": {"relaxation_and_ground_state": ["The learned potential PET-MAD, first guess at the structure, which DFT may not use (8 atoms): 12 s on 4 vCPUs (AMD EPYC).", "r²SCAN single point, 5 runs (8 atoms): from 10 s (256 k-points, light settings) to 29 s (256 k-points, spin-polarised, light settings) on 4 vCPUs (Intel Xeon), summing to 99 s.", "r²SCAN relaxation, 2 runs (8 atoms): 16 s (288 k-points, 6 steps) and 27 s (756 k-points, 8 steps) on 16 vCPUs (Intel Xeon).", "r²SCAN single point with band energies (8 atoms, 420 k-points, bands at 283 k-points): 12 s on 16 vCPUs (Intel Xeon).", "Together these used 22 vCPU-minutes."]}}